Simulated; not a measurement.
{"formula": "TlMgInCl6", "space_group": "P-31c", "property": "band gap", "method": {"name": "HSE06, without phonons or spin–orbit coupling, but for the values that name the coupling", "program": "dft"}, "notes": ["HSE06's band edges were sought on its k-mesh, at points where the ground state's bands lie at or near their edges, and where its own levels pointed to a narrower gap. So a place that symmetry doesn't fix is usually taken from those bands, and is only rough.", "The change that spin–orbit coupling makes to the gap is from HSE06 made self-consistent with it.", "In our tests on five halides of Tl or Pb, HSE06's gap with the coupling was 0.4 to 1.0 eV narrower than the measured one.", "Coordinates of k are in the reciprocal axes of the conventional cell."], "structure": {"cell": {"a": 6.519, "c": 13.872}, "sites": [["Tl", "2b", 0, 0, 0], ["Mg", "2c", "1/3", "2/3", 0.25], ["In", "2d", "2/3", "1/3", 0.25], ["Cl", "12i", 0.0028, 0.3725, 0.146]], "relaxed_in": "r²SCAN+rVV10", "starting_structure": "a calculated one from the Alexandria database"}, "values": {"band_gap_eV": 4.24, "gap_type": "indirect", "valence_top_at": "near k = (0.33, 0.33, 0.33)", "conduction_bottom_at": "Γ", "least_direct_gap_eV": 4.41, "least_direct_gap_at": "Γ", "band_gap_with_spin_orbit_eV": 4.19, "least_direct_gap_with_spin_orbit_eV": 4.36}, "ground_state": {"method": "r²SCAN+rVV10", "program": "dft", "energy_above_hull_meV_per_atom": 16, "band_gap_eV": 3.64, "band_gap_with_spin_orbit_eV": 3.59, "magnetic_order": "none"}, "notes_on_the_results": {"on_the_method": {"known_error": "In our tests on ten ionic halides to which it gave 4 to 6 eV, HSE06 was 1.1 to 2.6 eV narrower than the measured band gap."}}, "run_times": {"this_property": ["HSE06 single point with band energies, 2 runs (18 atoms, 12 k-points): 18 s (bands at 4 k-points) and 26 s (bands at 1 k-point) on 16 vCPUs.", "HSE06+SOC single point with band energies (18 atoms, 12 k-points, bands at 1 k-point): 83 s on 32 vCPUs (Intel Xeon).", "Together these used 56 vCPU-minutes."]}}